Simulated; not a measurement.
{"material": "amorphous Ge₂₀In₂₀Te₆₀", "nominal_atomic_percent": {"Ge": 20.0, "In": 20.0, "Te": 60.0}, "how_its_cells_were_made": "A learned potential (a NEP) cooled 6 melts of about 100 atoms (starting temperature 1200 K) at 0.7 to 2.1 K/ps, under 0.3 GPa, and another, PET-MAD, annealed them. VASP, in r²SCAN+rVV10 without spin, then relaxed each glass's atoms and volume at 0 K. The melts were cooled under a load, which was chosen to bring six trial glasses near their measured densities. So fast a quench leaves more disorder than a real glass has, and the composition may really crystallise or unmix.", "cell": "Number 4 of 6. One cell's values scatter about the glass's.", "atoms_in_the_cell": {"Ge": 20, "In": 20, "Te": 60}, "structure": {"method": "A learned potential's quench, last relaxed in r²SCAN+rVV10 by our DFT code.", "cubic_cell_side_angstrom": 14.919, "positions_angstrom": {"Ge": [[3.83, 5.85, 11.0], [13.42, 11.61, 9.92], [6.42, 6.96, 4.71], [9.98, 11.39, 2.04], [11.71, 10.28, 0.65], [2.04, 12.95, 9.41], [11.29, 10.78, 13.19], [9.59, 14.18, 14.92], [7.87, 1.06, 5.29], [14.0, 3.32, 13.88], [11.59, 8.23, 10.6], [9.46, 11.69, 10.28], [7.88, 5.94, 11.11], [0.08, 5.45, 10.26], [3.66, 9.54, 13.7], [5.45, 0.44, 5.31], [11.72, 4.28, 10.54], [9.66, 9.55, 6.14], [5.48, 4.26, 2.27], [2.22, 12.48, 0.78]], "In": [[5.63, 3.29, 8.23], [4.48, 13.33, 12.36], [5.53, 9.81, 10.01], [6.52, 13.67, 2.15], [9.58, 3.07, 14.01], [13.27, 4.44, 6.73], [1.57, 1.85, 5.05], [3.58, 8.1, 2.81], [0.11, 8.62, 6.83], [9.91, 7.04, 3.16], [2.68, 6.15, 14.55], [14.19, 7.22, 1.64], [3.05, 1.91, 13.9], [8.62, 1.4, 9.75], [13.43, 14.88, 5.69], [0.73, 14.49, 12.07], [2.78, 5.44, 6.79], [11.65, 3.36, 2.53], [6.38, 13.25, 8.47], [14.54, 11.35, 3.42]], "Te": [[6.29, 7.03, 1.92], [7.76, 10.54, 8.46], [9.06, 4.46, 2.5], [2.85, 3.98, 9.13], [13.42, 6.86, 8.4], [10.88, 13.79, 2.34], [10.0, 5.87, 9.37], [5.23, 4.69, 5.57], [7.48, 1.18, 14.43], [11.82, 2.32, 5.2], [13.43, 2.89, 9.1], [8.67, 6.98, 6.12], [5.17, 7.28, 13.84], [0.53, 0.71, 14.61], [3.28, 0.79, 11.26], [12.35, 9.05, 5.3], [7.96, 11.91, 0.42], [12.42, 12.28, 5.07], [0.69, 4.6, 5.1], [7.21, 14.1, 11.01], [1.83, 13.23, 3.52], [2.83, 8.09, 7.74], [4.08, 11.58, 8.28], [11.09, 13.35, 12.85], [8.7, 9.67, 3.55], [1.58, 4.2, 12.89], [14.84, 0.35, 3.16], [4.12, 10.51, 1.33], [13.55, 14.23, 10.19], [13.61, 10.04, 12.04], [5.39, 3.43, 14.5], [1.84, 7.72, 10.51], [10.74, 2.07, 11.57], [11.42, 10.48, 8.72], [13.0, 5.78, 12.29], [11.53, 7.69, 0.69], [4.35, 14.16, 0.26], [8.36, 2.82, 7.19], [0.75, 8.67, 3.78], [5.51, 12.81, 4.61], [8.49, 13.6, 6.45], [4.77, 8.91, 5.29], [0.84, 8.23, 14.43], [0.27, 11.32, 8.06], [1.91, 11.91, 12.07], [12.35, 6.37, 4.51], [14.19, 4.33, 1.53], [5.62, 7.11, 9.32], [2.89, 5.28, 2.3], [4.54, 0.6, 7.74], [3.92, 1.65, 3.56], [10.35, 14.26, 8.39], [9.44, 9.3, 12.09], [8.97, 5.69, 13.61], [6.69, 3.48, 10.87], [0.7, 0.53, 7.34], [13.98, 11.49, 0.71], [5.89, 10.84, 12.59], [7.85, 1.25, 2.58], [11.66, 1.58, 0.36]]}}, "density": {"method": "The volume that VASP's r²SCAN+rVV10 gave after the learned potential's quench.", "known_error": "It was about 4% under the measured density in 32 chalcogenide glasses and films.", "g_per_cm3": 5.7}, "thermal_conductivity": {"method": "Calculated by the harmonic theory of Allen and Feldman, in r²SCAN+rVV10 without spin, by our plane-wave PAW DFT code. That relaxed the cell's atoms again at its volume, to 0.003 eV/Å, and found its force constants by perturbation theory, at 300 eV and Γ. They were interpolated to 4×4×4 wavevectors, with the long-ranged forces of the Born charges. A mode's diffusivity sums its couplings to the others by the heat flux, and we gave that sum's delta function a Gaussian's standard deviation of 0.31 meV, which is four spacings of the lower half of the modes. The modes have Bose–Einstein statistics, and the structure is frozen at every temperature. Anharmonicity, the long free paths of sound waves, any electrons' heat and a film's interfaces are left out.", "known_error": "It usually reads low, and it failed its check on changes. For about 35 chalcogenide glasses and films at room temperature, it gave a median of about 0.75 of the measured value, and 0.6 to 1.15 for eight in ten. Most bulk selenides read about 0.7, as did Ge₂Sb₂Te₅, the best-measured film, while one laboratory's films and two Te-rich glasses mostly read high. It followed the changes among bulk Ge–Ga–Se glasses, but among like tellurides it did worse than assuming none. Other temperatures are unchecked, and many such glasses soften or crystallise below 600 K.", "at_300_k_w_per_m_k": 0.156, "along_x_y_and_z_at_300_k_w_per_m_k": [0.161, 0.151, 0.154], "by_temperature_w_per_m_k": {"100 K": 0.145, "150 K": 0.151, "200 K": 0.154, "250 K": 0.155, "300 K": 0.156, "400 K": 0.156, "500 K": 0.157, "600 K": 0.157}}, "dielectric_response": {"method": "Perturbation theory in r²SCAN+rVV10 by our DFT code, on one shifted k-point, with the ions' part from the harmonic modes at Γ. One soft mode can dominate that part in a cell.", "known_error": "These weren't checked against measurements, and defect levels in a quenched cell's gap can inflate them. In 99 chalcogenide cells the electronic constant was a median 6% above that of a method in VASP, and the static one 9%. In this cell, the program warned that the k-points may be too few for this response.", "electronic_dielectric_constant": 18.0, "static_dielectric_constant": 45.5, "mean_born_charges_e": {"Ge": 2.23, "In": 3.1, "Te": -1.78}}, "notes_on_the_results": {"remarks": ["2 of the 6 melts showed Bragg peaks at first, and ended amorphous only when cooled again, faster."]}, "run_times": ["r²SCAN+rVV10 relaxation, perturbation theory with a field and Allen–Feldman sums in our DFT code (100 atoms): 3,078 s on 16 vCPUs (AMD EPYC)."]}